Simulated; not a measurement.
{"formula": "TiO2", "space_group": "I4_1/amd", "property": "a dopant's or impurity's charge states, levels and formation energy", "of": {"defect": "V on Ti's site"}, "series": ["Guests on Ti's site in TiO2 (I4_1/amd)", "V on Ti's site in different crystals"], "results": {"r²SCAN": {"method": {"name": "r²SCAN supercell at one k-point, searched from several starting structures in PBEsol, with more supplied afterwards, corrected for its size, and set against HSE06's band edges, with the energies of the states that are stable or nearly so from a larger supercell of 144 atoms", "program": "VASP 6.6.1 for the supercells and the alignment of the band edges, and our DFT code for the host's permittivities, gap in HSE06 and competing phases, with our own scripts for the search, the relaxations and the size correction", "known_error": "As it's run here, against 45 measured levels of 3d metals on a site (19 in Si or Ge), this method was 0.21 eV off on average, or 17% of the gap (101% at worst), and mostly too high, where guessing mid-gap is 24% off. Any that it didn't find in the gap (8) count as at its edge. That missed our pass mark, since it often mistook the change from one guest to another. As it's run here, 30 levels of 3d metals were 0.19 eV from measured ones on average, or 22% of their mean depth, and mostly too high. Any that it didn't find in the gap (1) count as at its edge. The tests of the method as it's run here weren't blind: the calculation, and our rules for which values count, were refined after results on those cases had been seen, though nothing was fitted to them. With earlier builds and no larger supercell, a blind test passed our mark on 28 levels of Ti to Cu, nearly all in tetrahedral semiconductors, whose depths were 0.18 eV from measured ones on average (21% of the mean depth), though both in gaps of over 3.5 eV were 0.8 eV too high. Formation energies were checked only for 8 interstitial 3d metals in Si, and were 0.43 eV (16%) from measured ones on average, and mostly too low.", "formation_energies": "They are VASP's, all lowered by 0.04 eV, which is our DFT code's difference from it on single points at a charge of +1, each with its own elements. That is because VASP's PAW files here are lighter. At a charge of +3 the shifted energy still lies about 0.19 eV above our DFT code's."}, "values": {"host_band_gap_in_HSE06_eV": 3.63, "stable_charges": [3, 1, 0, -1], "further_charges_may_be_stable": true, "transition_levels": [{"charges": "+3/+1", "above_valence_band_eV": 0.7, "below_conduction_band_eV": 2.93}, {"charges": "+1/0", "above_valence_band_eV": 2.5, "below_conduction_band_eV": 1.14}, {"charges": "0/-1", "above_valence_band_eV": 3.0, "below_conduction_band_eV": 0.64}], "formation_energy_with_fermi_level_at_valence_band_top_eV": {"+3": -3.56, "+2": -2.71, "+1": -2.17, "0": 0.33, "-1": 3.33}, "formation_energy_with_fermi_level_in_mid_gap_eV": -0.35, "growth_for_these_energies": {"favours_the_defect": "most", "chemical_potentials_from_elements_at_0_K_eV": {"V": -3.58, "Ti": -5.64}, "in_equilibrium_with": ["solid VO₂ (structure from our own calculations)"]}, "unpaired_electrons": {"+3": 0, "+1": 0, "0": 1, "-1": 2}, "capture_of_a_carrier": {"charge_before": 0, "captures": "hole", "zero_phonon_line_eV": 2.5, "relaxation_energy_eV": 0.75, "mean_phonon_energy_meV": 89, "huang_rhys_factor": 8.5, "classical_barrier_to_nonradiative_capture_eV": 1.02, "emission_peak_if_radiative_eV": 1.75, "emission_width_at_300_K_eV": 0.63}}, "bader_charges": {"method": "Bader's partition of r²SCAN's density in our DFT code, on VASP's structures and spins, in units of e. They are usually much smaller than formal charges.", "by_the_cell's_charge": {"+3": {"guest": 2.36, "atom_that_it_replaces": 2.37, "nearest_neighbours": [{"element": "O", "count": 6, "mean_charge": -0.93, "in_the_perfect_crystal": -1.19}]}, "+1": {"guest": 2.41, "atom_that_it_replaces": 2.37, "nearest_neighbours": [{"element": "O", "count": 6, "mean_charge": -1.12, "in_the_perfect_crystal": -1.19}]}, "0": {"guest": 2.26, "atom_that_it_replaces": 2.37, "nearest_neighbours": [{"element": "O", "count": 6, "mean_charge": -1.16, "in_the_perfect_crystal": -1.19}]}, "−1": {"guest": 2.03, "atom_that_it_replaces": 2.37, "nearest_neighbours": [{"element": "O", "count": 6, "mean_charge": -1.18, "in_the_perfect_crystal": -1.19}]}}}, "second_code": {"method": "Our DFT code repeated the stable states in r²SCAN as single points on VASP's structures and spins, with its own PAW files and its own energies of the elements. It then searched each for a lower electronic state, with the spin free and the atoms held. The structures, the band edges, any change in a larger supercell and any hydrogen-like estimate are taken from the first calculation, so those aren't checked.", "levels_above_valence_band": {"(+3/+1)": {"VASP_eV": 0.7, "dft_eV": 0.8, "difference_as_percent_of_the_gap": 2.6}, "(+1/0)": {"VASP_eV": 2.5, "dft_eV": 2.5, "difference_as_percent_of_the_gap": 0.2}, "(0/−1)": {"VASP_eV": 3.0, "dft_eV": 3.01, "difference_as_percent_of_the_gap": 0.3}}, "formation_energy_from_the_elements_in_mid_gap": {"VASP_eV": 1.75, "dft_eV": 1.71, "difference_as_percent": -2.3}, "search_by_charge": {"+3": "It found no state more than 0.05 eV lower.", "+1": "It found no state more than 0.05 eV lower.", "0": "It found no state more than 0.05 eV lower.", "−1": "It found no state more than 0.05 eV lower."}}, "g0w0": {"method": "Our DFT code ran G₀W₀ from r²SCAN, without spin–orbit coupling, on the host's own cell, with a k-mesh of 4×4×4, and on the defect's closed shells, with the supercell's 72 sites and one k-point. A closed shell's quasiparticle gives the level with the atoms held, and our own code corrects that for the cell's size, taking its charge as a point. VASP's energy of the relaxation that follows is added where an electron leaves, and subtracted where one arrives. A level that takes several electrons at once is the mean of its steps. These levels weren't converged in the cell's size or checked against measurements, and a d or f level can depend strongly on the functional from which G₀W₀ starts.", "host's_gap_eV": 3.52, "levels": {"(+1/0)": {"r²SCAN's_level_as_percent_of_HSE06's_gap": 69, "G₀W₀'s_level_above_its_valence_band_eV": 2.31, "as_percent_of_its_gap": 66, "steps": [{"from_charge": 1, "to_charge": 0, "G₀W₀'s_level_with_the_atoms_held_eV": 2.94, "r²SCAN's_relaxation_energy_eV": 0.62, "change_in_a_larger_supercell_eV": -0.01}]}}}}, "HSE06": {"method": {"name": "HSE06 supercell at one k-point, with the atoms relaxed from where r²SCAN left them after a search in PBEsol, and from the structures that were supplied afterwards, and corrected for its size, with r²SCAN's changes of energy in a larger supercell of 144 atoms", "program": "Our DFT code, after the semilocal runs in VASP 6.6.1, with our own scripts for the search, the relaxations and the size correction", "known_error": "As it's run here, against 45 measured levels of 3d metals on a site (19 in Si or Ge), this method was 0.18 eV off on average, or 16% of the gap (101% at worst), where guessing mid-gap is 24% off. Any that it didn't find in the gap (7) count as at its edge. That missed our pass mark, since it often mistook the change from one guest to another. As it's run here, 30 levels of 3d metals were 0.18 eV from measured ones on average, or 21% of their mean depth. Any that it didn't find in the gap (5) count as at its edge. The tests of the method as it's run here weren't blind: the calculation, and our rules for which values count, were refined after results on those cases had been seen, though nothing was fitted to them."}, "values": {"host_band_gap_eV": 3.67, "stable_charges": [3, 1, 0, -1], "further_charges_may_be_stable": true, "transition_levels": [{"charges": "+3/+1", "above_valence_band_eV": 1.02, "below_conduction_band_eV": 2.65}, {"charges": "+1/0", "above_valence_band_eV": 2.08, "below_conduction_band_eV": 1.59}, {"charges": "0/-1", "above_valence_band_eV": 2.88, "below_conduction_band_eV": 0.8}], "capture_of_a_carrier": {"charge_before": 0, "captures": "hole", "zero_phonon_line_eV": 2.08, "relaxation_energy_eV": 0.91, "mean_phonon_energy_meV": 88, "huang_rhys_factor": 10.4, "classical_barrier_to_nonradiative_capture_eV": 0.38, "emission_peak_if_radiative_eV": 1.17, "emission_width_at_300_K_eV": 0.69}}}, "DD-RSH-CAM": {"method": {"name": "DD-RSH-CAM supercell at one k-point, with the atoms relaxed from where r²SCAN left them after a search in PBEsol, and from the structures that were supplied afterwards, and corrected for its size, with r²SCAN's changes of energy in a larger supercell of 144 atoms", "program": "Our DFT code, after the semilocal runs in VASP 6.6.1, with our own scripts for the search, the relaxations and the size correction", "known_error": "As it's run here, against 42 measured levels of 3d metals on a site (19 in Si or Ge), this method was 0.23 eV off on average, or 19% of the gap (89% at worst), where guessing mid-gap is 24% off. Any that it didn't find in the gap (7) count as at its edge. That missed our pass mark, since it often mistook the change from one guest to another. It gave no value for 3 more. As it's run here, 27 levels of 3d metals were 0.44 eV from measured ones on average, or 51% of their mean depth. We count that as a miss. Any that it didn't find in the gap (7) count as at its edge. It gave no value for 3 more, which may be the harder ones. The tests of the method as it's run here weren't blind: the calculation, and our rules for which values count, were refined after results on those cases had been seen, though nothing was fitted to them."}, "values": {"host_band_gap_eV": 4.66, "stable_charges": [3, 1, 0, -1], "further_charges_may_be_stable": true, "transition_levels": [{"charges": "+3/+1", "above_valence_band_eV": 1.57, "below_conduction_band_eV": 3.09}, {"charges": "+1/0", "above_valence_band_eV": 1.93, "below_conduction_band_eV": 2.73}, {"charges": "0/-1", "above_valence_band_eV": 2.96, "below_conduction_band_eV": 1.7}], "capture_of_a_carrier": {"charge_before": 1, "captures": "electron", "zero_phonon_line_eV": 2.73, "relaxation_energy_eV": 1.07, "mean_phonon_energy_meV": 92, "huang_rhys_factor": 11.6, "classical_barrier_to_nonradiative_capture_eV": 0.64, "emission_peak_if_radiative_eV": 1.66, "emission_width_at_300_K_eV": 0.76}}}}, "agreement": "The functionals r²SCAN, HSE06 and DD-RSH-CAM agree that this defect can turn positive (a donor level) or negative (an acceptor level), and that it is stable at a charge of +3, +1, 0 and −1. A level counts here however deep it is, and needn't dope the crystal. Further charges may be stable in each. Of the levels that can be compared, (+1/0) differs most: r²SCAN, HSE06 and DD-RSH-CAM put it 69%, 57% and 41% of the way up their gaps, and differ by 28% of the gap. These results aren't independent: they share the structures that were supplied, the hybrids otherwise start from r²SCAN's structures and spins, or from each other's, and try no other charge, and r²SCAN takes HSE06's band edges.", "formation_energy_from_the_elements_in_mid_gap": {"about": "The guest comes from its element at 0 K, and any atom that it replaces returns to its own, so no compound limits their chemical potentials. The Fermi level is in the middle of HSE06's gap, and each method has its own lowest charge there. The elements have r²SCAN's structures and magnetic orders in each method, but for weak moments and moves worth under 0.05 eV, and any change that r²SCAN found in a larger supercell is added in each. Unless it's noted otherwise, the r²SCAN and rev-vdW-DF2 values are VASP's, shifted by our DFT code's difference from it on single points in r²SCAN. The HSE06 value comes from the same code and supercells as its levels, with no dispersion forces. The rev-vdW-DF2 value comes from single points in VASP on r²SCAN's structures and spins, at each charge within 0.5 eV of the lowest in r²SCAN. HSE06's and rev-vdW-DF2's formation energies haven't been checked against measurements. HSE06's value rests on elemental Ti and V, and a hybrid is poorly suited to a metal with partly filled d bands.", "r²SCAN": {"program": "VASP, shifted towards our DFT code", "charge": 1, "energy_eV": 1.71}, "HSE06": {"program": "our DFT code", "charge": 1, "energy_eV": 1.84, "by_charge_with_fermi_level_at_valence_band_top_eV": {"+3": -2.04, "+1": 0.01, "0": 2.09, "−1": 4.97}}, "rev-vdW-DF2": {"program": "VASP, shifted towards our DFT code", "charge": 1, "energy_eV": 1.61}, "agreement": {"on_the_sign": "they agree", "spread_eV": 0.23, "spread_as_percent_of_the_mean_size": 13}}, "explaining_quantities": {"about": "These are for the first supercell, and the charges that came out stable, except those whose energy is only an estimate. Each functional relaxes from the last one's structure, and stops once it's predicted to gain under 8 meV more (16 in r²SCAN, after its first step), so distances may be a few hundredths of an Å off its own minimum, or still the last one's. One k-point can split bonds that should be equal, by as much as 6% for a soft centre in a narrow gap, and so a splitting of that size doesn't show a real distortion. A guest's move off its site may be false too. Orbitals are Kohn–Sham ones at the supercell's one k-point, which misses the band edges, and count from that functional's own valence-band top with no correction for the cell's charge, so they aren't transition levels. The nearest atoms needn't all be bonded.", "host_band_edges_on_r²SCAN's_structure_with_the_mean_potentials_aligned": {"r²SCAN": {"valence_band_top_eV": 0.0, "conduction_band_bottom_eV": 2.51}, "HSE06": {"valence_band_top_eV": -0.63, "conduction_band_bottom_eV": 3.0}}, "host_static_permittivity_in_r²SCAN_principal_values": [27.2, 58.1, 58.1], "r²SCAN": {"moments_and_shares": "within VASP's atomic spheres", "nearest_atoms_of_the_replaced_atom_Å": {"O": [1.93, 1.93, 1.93, 1.93, 1.99, 1.99]}, "by_charge": {"+3": {"nearest_atoms_Å": {"O": [1.72, 1.75, 1.89, 1.89, 1.94, 2.0]}, "guest_off_its_site_Å": 0.28, "largest_move_of_a_host_atom_Å": 0.83, "the_cell's_moment_μB": 0, "highest_filled_orbital": {"eV": -0.04, "percent_on_the_guest": 1}, "lowest_empty_orbital": {"eV": 2.38, "percent_on_the_guest": 72}}, "+1": {"no_atom_moved_in_this_functional": true, "nearest_atoms_Å": {"O": [1.86, 1.86, 1.87, 1.87, 1.91, 1.92]}, "guest_off_its_site_Å": 0.01, "largest_move_of_a_host_atom_Å": 0.07, "the_cell's_moment_μB": 0, "highest_filled_orbital": {"eV": -0.09, "percent_on_the_guest": 0}, "lowest_empty_orbital": {"eV": 2.21, "percent_on_the_guest": 67}}, "0": {"nearest_atoms_Å": {"O": [1.91, 1.91, 1.92, 1.93, 1.93, 1.94]}, "guest_off_its_site_Å": 0.01, "largest_move_of_a_host_atom_Å": 0.08, "the_cell's_moment_μB": 1, "moment_on_the_guest_μB": 0.89, "highest_filled_orbital": {"eV": 1.65, "percent_on_the_guest": 71}, "lowest_empty_orbital": {"eV": 2.48, "percent_on_the_guest": 76}}, "-1": {"nearest_atoms_Å": {"O": [1.92, 1.93, 1.94, 1.97, 1.98, 2.07]}, "guest_off_its_site_Å": 0.05, "largest_move_of_a_host_atom_Å": 0.06, "the_cell's_moment_μB": 2, "moment_on_the_guest_μB": 1.62, "highest_filled_orbital": {"eV": 2.34, "percent_on_the_guest": 69}, "lowest_empty_orbital": {"eV": 2.95, "percent_on_the_guest": 1}}}}, "HSE06": {"moments_and_shares": "Hirshfeld's and Voronoi's, in our DFT code", "nearest_atoms_of_the_replaced_atom_Å": {"O": [1.94, 1.94, 1.93, 1.93, 1.98, 1.98]}, "by_charge": {"+3": {"nearest_atoms_Å": {"O": [1.68, 1.73, 1.84, 1.88, 1.94, 2.04]}, "guest_off_its_site_Å": 0.32, "largest_move_of_a_host_atom_Å": 1.09, "the_cell's_moment_μB": 0, "highest_filled_orbital": {"eV": 0.17, "percent_on_the_guest": 1}, "lowest_empty_orbital": {"eV": 3.81, "percent_on_the_guest": 60}}, "+1": {"nearest_atoms_Å": {"O": [1.84, 1.84, 1.85, 1.86, 1.89, 1.9]}, "guest_off_its_site_Å": 0.01, "largest_move_of_a_host_atom_Å": 0.09, "the_cell's_moment_μB": 0, "highest_filled_orbital": {"eV": -0.07, "percent_on_the_guest": 0}, "lowest_empty_orbital": {"eV": 3.5, "percent_on_the_guest": 56}}, "0": {"nearest_atoms_Å": {"O": [1.89, 1.89, 1.93, 1.94, 1.94, 1.95]}, "guest_off_its_site_Å": 0.02, "largest_move_of_a_host_atom_Å": 0.08, "the_cell's_moment_μB": 1, "moment_on_the_guest_μB": 0.91, "highest_filled_orbital": {"eV": 0.92, "percent_on_the_guest": 56}, "lowest_empty_orbital": {"eV": 3.99, "percent_on_the_guest": 65}}, "-1": {"nearest_atoms_Å": {"O": [1.93, 1.97, 1.97, 2.01, 2.01, 2.08]}, "guest_off_its_site_Å": 0.05, "largest_move_of_a_host_atom_Å": 0.09, "the_cell's_moment_μB": 2, "moment_on_the_guest_μB": 1.75, "highest_filled_orbital": {"eV": 1.89, "percent_on_the_guest": 69}, "lowest_empty_orbital": {"eV": 4.16, "percent_on_the_guest": 0}}}}, "DD-RSH-CAM": {"moments_and_shares": "Hirshfeld's and Voronoi's, in our DFT code", "nearest_atoms_of_the_replaced_atom_Å": {"O": [1.94, 1.94, 1.94, 1.94, 1.96, 1.96]}, "by_charge": {"+3": {"nearest_atoms_Å": {"O": [1.68, 1.72, 1.83, 1.86, 1.93, 2.04]}, "guest_off_its_site_Å": 0.33, "largest_move_of_a_host_atom_Å": 1.14, "the_cell's_moment_μB": 0, "highest_filled_orbital": {"eV": 0.1, "percent_on_the_guest": 1}, "lowest_empty_orbital": {"eV": 4.73, "percent_on_the_guest": 61}}, "+1": {"nearest_atoms_Å": {"O": [1.84, 1.84, 1.85, 1.86, 1.88, 1.89]}, "guest_off_its_site_Å": 0.01, "largest_move_of_a_host_atom_Å": 0.1, "the_cell's_moment_μB": 0, "highest_filled_orbital": {"eV": -0.07, "percent_on_the_guest": 0}, "lowest_empty_orbital": {"eV": 4.38, "percent_on_the_guest": 59}}, "0": {"nearest_atoms_Å": {"O": [1.88, 1.88, 1.93, 1.94, 1.95, 1.96]}, "guest_off_its_site_Å": 0.02, "largest_move_of_a_host_atom_Å": 0.08, "the_cell's_moment_μB": 1, "moment_on_the_guest_μB": 0.94, "highest_filled_orbital": {"eV": 0.12, "percent_on_the_guest": 33}, "lowest_empty_orbital": {"eV": 5.05, "percent_on_the_guest": 61}}, "-1": {"nearest_atoms_Å": {"O": [1.96, 1.98, 1.99, 1.99, 2.02, 2.05]}, "guest_off_its_site_Å": 0.03, "largest_move_of_a_host_atom_Å": 0.08, "the_cell's_moment_μB": 2, "moment_on_the_guest_μB": 1.79, "highest_filled_orbital": {"eV": 1.02, "percent_on_the_guest": 60}, "lowest_empty_orbital": {"eV": 5.14, "percent_on_the_guest": 0}}}}}, "structure": {"host": {"relaxed_in": "r²SCAN", "relaxed_by": "our DFT code", "origin_choice": 2, "cell": {"a": 3.778, "c": 9.58}, "sites": [["Ti", "4a", 0, 0.75, 0.125], ["O", "8e", 0, 0.25, 0.0823]], "starting_structure": "a measured one from the Crystallography Open Database"}, "defect_in_r²SCAN": {"supercell_vectors_Å": [[0.0, 0.0, 9.58], [-7.555, 7.555, 0.0], [-9.444, -1.889, 4.79]], "the_16_nearest_atoms_from_the_guest_by_charge_Å": {"+3": [["O", 0.28, 1.67, -0.31], ["O", -1.69, -0.27, 0.34], ["O", 0.07, -0.19, -1.88], ["O", 0.19, -0.06, 1.88], ["O", 1.72, -0.9, 0.15], ["O", 0.67, -1.87, -0.2], ["Ti", -1.75, -0.17, 2.43], ["Ti", 0.17, 1.73, -2.44], ["Ti", 0.24, -2.05, -2.44], ["Ti", 2.02, -0.26, 2.48], ["O", -1.71, 1.68, -2.8], ["O", -1.7, 1.7, 2.81], ["Ti", -3.7, -0.2, -0.02], ["Ti", 0.19, 3.7, 0.03], ["O", 2.06, 1.61, -2.8], ["O", -1.6, -2.07, 2.81]], "+1": [["O", 1.82, 0.0, 0.37], ["O", -0.01, 1.82, -0.37], ["O", -0.01, -1.83, -0.37], ["O", -1.83, 0.0, 0.38], ["O", 0.0, -0.01, -1.91], ["O", 0.0, -0.01, 1.92], ["Ti", -0.01, 1.89, -2.41], ["Ti", 1.89, -0.01, 2.41], ["Ti", -0.01, -1.91, -2.4], ["Ti", -1.9, -0.01, 2.4], ["Ti", -0.01, 3.78, 0.02], ["Ti", 3.78, -0.01, -0.01], ["Ti", 0.0, -3.79, 0.02], ["Ti", -3.79, 0.0, -0.01], ["O", -1.89, 1.86, -2.8], ["O", -1.87, 1.87, 2.8]], "0": [["O", 0.0, -0.02, 1.91], ["O", 0.0, -0.01, -1.91], ["O", 0.0, 1.88, -0.39], ["O", -1.89, -0.01, 0.39], ["O", 1.89, -0.01, 0.39], ["O", 0.0, -1.9, -0.39], ["Ti", 0.0, 1.89, -2.38], ["Ti", 1.9, -0.02, 2.38], ["Ti", -1.9, -0.01, 2.38], ["Ti", 0.0, -1.91, -2.38], ["Ti", 0.0, 3.75, 0.01], ["Ti", 3.76, -0.01, -0.01], ["Ti", -3.76, -0.01, -0.01], ["Ti", 0.0, -3.77, 0.0], ["O", -1.87, 1.87, 2.8], ["O", -1.89, 1.85, -2.8]], "-1": [["O", 0.0, 0.0, 1.92], ["O", 0.01, 1.88, -0.44], ["O", 0.01, -1.89, -0.44], ["O", -1.94, -0.01, 0.36], ["O", 1.95, 0.0, 0.36], ["O", 0.0, 0.0, -2.07], ["Ti", -1.9, -0.01, 2.32], ["Ti", 1.91, 0.0, 2.32], ["Ti", 0.0, 1.84, -2.43], ["Ti", 0.01, -1.86, -2.43], ["Ti", 0.0, 3.74, -0.06], ["Ti", 0.0, -3.74, -0.06], ["Ti", -3.76, 0.0, -0.06], ["Ti", 3.76, 0.0, -0.05], ["O", -1.88, 1.88, 2.75], ["O", 1.9, -1.89, 2.74]]}}}, "notes": {"on all the methods": ["Charges from +3 to −1 were calculated, in a supercell of 72 atoms whose images lie 9.6 Å apart. There, at one mean-value k-point, away from Γ, VASP relaxed 26 defect structures with PBEsol, and then, with r²SCAN, the best at each charge that the defect held. A relaxation stops, often at its first step in the second functional, once it is predicted to gain under 4 meV more in the first or 8 meV in the second (16 after its first step), and that gain is counted. One that runs out of steps may have up to 50 meV left. The size correction (after Kumagai and Oba) uses a static permittivity of 27 to 58 by axis. Of the structures in PBEsol, 12 began from random distortions, at charges of +1, 0 and −1. Where PBEsol left other forms near the best there, the lowest few were relaxed in r²SCAN too. That stage found no clearly lower state that is counted. After all that, two more structures were supplied, since other runs of ours suggested a lower state or a further stable charge. At +3 and +2 there were two from a separate search of ours for the same defect, in r²SCAN and HSE06, whose moves of the atoms were copied from a wider supercell. Each was relaxed in r²SCAN in the first supercell and, if it was sound there, in the larger one, which decides. At +3 and +2 it gave the only state that the defect holds by itself in r²SCAN. This study's search in PBEsol hadn't reached +3 and +2. No such find was supplied at other charges, whose changes in the larger supercell stay as they were.", "This V has no valence electron left to give once the defect's charge is +1, so at +3 the further holes are on the host's atoms.", "Only the nearest neighbours are listed, so longer bonds may be left out.", "Every value leaves out spin–orbit coupling, which in r²SCAN hardly changes the host's gap.", "The host was relaxed with its symmetry kept. On a coarser k-mesh that both codes took, VASP's gap with the supercell's PAW files differs from our DFT code's in HSE06 by −0.082 eV (−2.3%), and in DD-RSH-CAM by −0.095 eV (−2.1%). The conduction-band bottom is set by our DFT code's gap, so depths below it from VASP's cells would change by as much against VASP's own.", "DD-RSH-CAM's share of exact exchange comes from the electronic permittivity in r²SCAN, and wasn't made self-consistent. Fitted to the screening in the random-phase approximation on r²SCAN's bands, its inverse range is 1.39 Å⁻¹.", "The search can still miss a lower structure. In 91 settled defects of a random sample, twelve further random starting structures at each charge that they held lowered the least energy at some Fermi level by over 0.1 eV in 11, in r²SCAN's first supercell. The median of those falls was 0.4 eV (17% of the gap), and the largest 1.9 eV. Counting unstable charges too, 27 of 424 states fell by over 0.1 eV. This record's values include no such further random structures.", "To scale any error here, 0.1 eV is 2.8% of this crystal's gap in HSE06. The tests and other runs of ours that the methods' notes cite mostly used earlier builds of the programs."], "on r²SCAN": ["Aligned by the mean electrostatic potential, HSE06's valence-band top lies 0.63 eV below r²SCAN's, and its conduction-band bottom 0.49 eV above r²SCAN's, whose gap is 2.51 eV with the supercell's settings. Unless it is said below, a deep level stays put while those edges move, so its depth changes by that edge's shift.", "With r²SCAN, VASP also relaxed the states that are stable or nearly so in a larger supercell, of 144 atoms whose images lie 12.2 Å apart, and corrected them likewise. That changed their energies by +0.20 eV at +3, +0.09 eV at +2, +0.01 eV at +1, 0.00 eV at 0 and 0.00 eV at −1. The results include those changes, while the structures and the relaxation that follows a capture are the first cell's. Any other charge takes the change of the nearest one that was repeated. Counting from the valence-band top, the first cell alone gave (+3/+1) at 0.79 eV; (+1/0) at 2.51 eV; (0/−1) at 3.00 eV.", "The level (+3/+1) takes more than one electron at once (negative U), and there the charge +2 lies 0.15 eV higher.", "At a charge of +1, it has 6 O at 1.86 to 1.92 Å, where Ti had 6 O at 1.93 to 1.99 Å. At a charge of 0, with one unpaired electron and 82% of the atoms' spin on one V, it has 6 O at 1.91 to 1.94 Å, where Ti had 6 O at 1.93 to 1.99 Å. At a charge of −1, with two unpaired electrons and 78% of the atoms' spin on one V, it has 6 O at 1.92 to 2.07 Å, where Ti had 6 O at 1.93 to 1.99 Å. At a charge of +3, it has 6 O at 1.72 to 2.00 Å, where Ti had 6 O at 1.93 to 1.99 Å, and lies 0.3 Å off the site, and one O atom has moved 0.8 Å off its site, and two O have formed a bond of 1.47 Å.", "At a charge of 0 the defect can capture a hole from the valence-band top, which frees 2.50 eV. The atoms then move, by 0.9 amu^½ Å in mass-weighted distance, and give 0.75 eV to phonons, so the emission peaks at 1.75 eV. Of that relaxation, 0.31 eV is the correction for the cell's size, mostly for the ions' polarisation beyond it. The motion and its forces are only those within the cell. By the forces that set off that motion, the phonons' mean energy is 89 meV, and so the Huang–Rhys factor is 8.5. That makes the band 0.61 eV wide at half its height in the cold, and 0.63 eV at 300 K. The two states' parabolas cross 1.0 eV up, which is the classical barrier to capture without light. Any error in HSE06's gap passes into these energies. Stiff modes rule the phonons' mean energy, so the Huang–Rhys factor is a lower bound. This isn't the light of a transition within V's own d or f shells, which wasn't calculated. The hole is taken from its band's edge, though by this method it first traps itself in this crystal, by 0.35 eV, which would lower the zero-phonon line by as much. In our tests of an earlier version of this method in GaN, emission peaks were 0.15 to 0.9 eV too low, or 4 to 26% of its gap.", "Where V has a partly filled d or f shell, its levels are less sure, since r²SCAN misplaces such a shell. The study stops at a charge of +3, though the defect may have more electrons to lose. So a level may be missing, and the formation energy too high where the Fermi level is low.", "O₂ is taken as no richer than at 1000 K and 1 bar, and all else is at 0 K. With the Fermi level less than 2.17 eV above the valence-band top, or less than 0.30 eV below the conduction-band bottom, its energy is below zero, so it would form until it had pushed the Fermi level back.", "In such a compound of Ti, HSE06's gap may be too wide as well as too narrow, and the levels' depths err with it. The edges' error also passes into the formation energies of charged states, and of those with a shallow or localised carrier.", "At a charge of +3, some of the holes are in a bond between the host's own O atoms. In r²SCAN the lowest such bond that we found in the perfect crystal, calculated likewise, has its own level (+2/0) 0.58 eV above the valence-band top. To move two of the defect's holes into one far away would cost 0.23 eV at +3.", "The chemical potentials rest on energies at 0 K in r²SCAN, by our DFT code, of the elements, the host and any competing phases, each relaxed within its symmetry and searched for lower magnetic states in small cells. Those phases were picked from lists of known and predicted crystals by earlier calculations and learned potentials' estimates, so one may have been missed. Unmeasured cells that seem to be only the host with a little of the guest weren't counted.", "The formation energy depends only on the difference between the two chemical potentials, and other pairs may give the same."], "on HSE06": ["Our DFT code then relaxed the perfect cell and five of the defect's structures in HSE06, on the same lattice. The perfect cell's atoms moved by up to 0.01 Å, which gained 0.06 eV, and the defect's structures were given the same moves beforehand. The valence-band top and the gap of 3.67 eV are HSE06's by our DFT code for the crystal's own cell, whose atoms were relaxed likewise, but on a k-mesh and with its symmetry kept. That widened the gap by 0.04 eV.", "At each structure's end our DFT code searched for a lower electronic state, with the net spin free. The atoms were held in that search, so it can miss a state that is lower only once they have moved. For the states that count it found none more than 0.03 eV lower.", "Last, this hybrid relaxed the defect straight from each supplied structure. At +3 and +2 that gave the state that counts, whose gain on relaxing is from there.", "With r²SCAN, VASP also relaxed the states that are stable or nearly so in a larger supercell, of 144 atoms whose images lie 12.2 Å apart, and corrected them likewise. That changed their energies by +0.20 eV at +3, +0.09 eV at +2, +0.01 eV at +1, 0.00 eV at 0 and 0.00 eV at −1. HSE06 wasn't run in that cell, and its energies at those charges are given the same changes. Any other charge takes the change of the nearest one that was repeated.", "As the Fermi level rises through the gap, the defect's charge goes from +3 to +1, then 0, then −1. (+3/+1) lies 1.02 eV above the valence-band top and 2.65 eV below the conduction-band bottom. It takes more than one electron at once (negative U), and there the charge +2 lies 0.30 eV higher. (+1/0) lies 2.08 eV above the valence-band top and 1.59 eV below the conduction-band bottom. (0/−1) lies 2.88 eV above the valence-band top and 0.80 eV below the conduction-band bottom.", "Counting from the valence-band top, the study from r²SCAN's energies, in HSE06's gap of 3.63 eV on r²SCAN's structure, has (+3/+1) at 0.70 eV; (+1/0) at 2.50 eV; (0/−1) at 3.00 eV.", "At a charge of +1, it has 6 O at 1.84 to 1.90 Å, where Ti had 6 O at 1.94 to 1.97 Å. At a charge of 0, with one unpaired electron and 83% of the atoms' spin on one V, it has 6 O at 1.89 to 1.95 Å, where Ti had 6 O at 1.94 to 1.97 Å. At a charge of +3, it has 6 O at 1.68 to 2.04 Å, where Ti had 6 O at 1.94 to 1.97 Å, and lies 0.3 Å off the site, and one O atom has moved 1.1 Å off its site, and two O have formed a bond of 1.42 Å. At a charge of −1, with two unpaired electrons and 87% of the atoms' spin on one V, it has 6 O at 1.93 to 2.08 Å, where Ti had 6 O at 1.94 to 1.97 Å.", "The defect's own relaxation in HSE06 gained 0.72 eV at +3, 0.13 eV at +2, 0.02 eV at +1, 0.01 eV at 0 and 0.06 eV at −1.", "At a charge of 0 the defect can capture a hole from the valence-band top, which frees 2.08 eV. The atoms then move, by 1.1 amu^½ Å in mass-weighted distance, and give 0.91 eV to phonons, so the emission peaks at 1.17 eV. Of that relaxation, 0.34 eV is the correction for the cell's size, mostly for the ions' polarisation beyond it. The motion and its forces are only those within the cell. By the forces that set off that motion, the phonons' mean energy is 88 meV, and so the Huang–Rhys factor is 10. That makes the band 0.67 eV wide at half its height in the cold, and 0.69 eV at 300 K. The two states' parabolas cross 0.38 eV up, which is the classical barrier to capture without light. Any error in HSE06's gap passes into these energies. Stiff modes rule the phonons' mean energy, so the Huang–Rhys factor is a lower bound. This isn't the light of a transition within V's own d or f shells, which wasn't calculated. This hybrid's light, as it's calculated here, wasn't checked against measurement.", "Where V has a partly filled d or f shell, its levels are less sure, since its starting structures and spins come mostly from semilocal functionals, and a hybrid too can misplace such a shell. The study stops at a charge of +3, though the defect may have more electrons to lose. So a level may be missing where the Fermi level is low.", "In such a compound of Ti, HSE06's gap may be too wide as well as too narrow, and the levels' depths err with it.", "At a charge of +3, some of the holes are in a bond between the host's own O atoms. In HSE06 the lowest such bond that we found in the perfect crystal, calculated likewise, has its own level (+2/0) 0.83 eV above the valence-band top. To move two of the defect's holes into one far away would cost 0.39 eV at +3."], "on DD-RSH-CAM": ["Our DFT code then relaxed the perfect cell and five of the defect's structures in DD-RSH-CAM, on the same lattice. The perfect cell's atoms moved by up to 0.02 Å, which gained 0.19 eV, and the defect's structures were given the same moves beforehand. The valence-band top and the gap of 4.66 eV are DD-RSH-CAM's by our DFT code for the crystal's own cell, whose atoms were relaxed likewise, but on a k-mesh and with its symmetry kept. That widened the gap by 0.09 eV. DD-RSH-CAM's share of exact exchange falls from 100% at short range to 17% at long range, which is the inverse of the crystal's electronic permittivity, and is half way between at 0.3 Å. Where a band edge is made of d levels whose shell isn't full, DD-RSH-CAM's gap can be far too wide: by 1 to 3 eV in the monoxides from MnO to NiO (Liu et al., 2020, J. Phys.: Condens. Matter 32, 015502). In our tests it is 0.7 eV too wide in TiO₂, whose shell is empty, and in LiCoO₂, whose cobalt has no moment, it is 6.5 eV where HSE06 gives 4.2.", "At each structure's end our DFT code searched for a lower electronic state, with the net spin free. The atoms were held in that search, so it can miss a state that is lower only once they have moved. For the states that count it found none more than 0.03 eV lower.", "Last, this hybrid relaxed the defect straight from each supplied structure. At +3 and +2 that gave the state that counts, whose gain on relaxing is from there.", "With r²SCAN, VASP also relaxed the states that are stable or nearly so in a larger supercell, of 144 atoms whose images lie 12.2 Å apart, and corrected them likewise. That changed their energies by +0.20 eV at +3, +0.09 eV at +2, +0.01 eV at +1, 0.00 eV at 0 and 0.00 eV at −1. DD-RSH-CAM wasn't run in that cell, and its energies at those charges are given the same changes. Any other charge takes the change of the nearest one that was repeated.", "As the Fermi level rises through the gap, the defect's charge goes from +3 to +1, then 0, then −1. (+3/+1) lies 1.57 eV above the valence-band top and 3.09 eV below the conduction-band bottom. It takes more than one electron at once, but there the charge +2 lies 0.08 eV higher, so near that a negative U isn't shown. (+1/0) lies 1.93 eV above the valence-band top and 2.73 eV below the conduction-band bottom. (0/−1) lies 2.96 eV above the valence-band top and 1.70 eV below the conduction-band bottom.", "Counting from the valence-band top, the study from r²SCAN's energies, in HSE06's gap of 3.6 eV, has (+3/+1) at 0.70 eV; (+1/0) at 2.50 eV; (0/−1) at 3.00 eV. That puts (+3/+1) 2.93 eV, (+1/0) 1.14 eV and (0/−1) 0.64 eV below HSE06's conduction-band bottom.", "At a charge of +1, it has 6 O at 1.84 to 1.89 Å, where Ti had 6 O at 1.94 to 1.96 Å. At a charge of 0, with one unpaired electron and 84% of the atoms' spin on one V, it has 6 O at 1.88 to 1.96 Å, where Ti had 6 O at 1.94 to 1.96 Å. At a charge of +3, it has 6 O at 1.68 to 2.04 Å, where Ti had 6 O at 1.94 to 1.96 Å, and lies 0.3 Å off the site, and one O atom has moved 1.1 Å off its site, and two O have formed a bond of 1.42 Å. At a charge of −1, with two unpaired electrons and 90% of the atoms' spin on one V, it has 6 O at 1.96 to 2.05 Å, where Ti had 6 O at 1.94 to 1.96 Å.", "The defect's own relaxation in DD-RSH-CAM gained 0.77 eV at +3, 0.17 eV at +2, 0.04 eV at +1, 0.01 eV at 0 and 0.14 eV at −1.", "At a charge of +1 the defect can capture an electron from the conduction-band bottom, which frees 2.73 eV. The atoms then move, by 1.1 amu^½ Å in mass-weighted distance, and give 1.07 eV to phonons, so the emission peaks at 1.66 eV. Of that relaxation, 0.31 eV is the correction for the cell's size, mostly for the ions' polarisation beyond it. The motion and its forces are only those within the cell. By the forces that set off that motion, the phonons' mean energy is 92 meV, and so the Huang–Rhys factor is 12. That makes the band 0.74 eV wide at half its height in the cold, and 0.76 eV at 300 K. The two states' parabolas cross 0.64 eV up, which is the classical barrier to capture without light. Any error in DD-RSH-CAM's gap passes into these energies. Stiff modes rule the phonons' mean energy, so the Huang–Rhys factor is a lower bound. This isn't the light of a transition within V's own d or f shells, which wasn't calculated. This hybrid's light, as it's calculated here, wasn't checked against measurement.", "Where V has a partly filled d or f shell, its levels are less sure, since its starting structures and spins come mostly from semilocal functionals, and a hybrid too can misplace such a shell. The study stops at a charge of +3, though the defect may have more electrons to lose. So a level may be missing where the Fermi level is low.", "At a charge of +3, some of the holes are in a bond between the host's own O atoms. In DD-RSH-CAM the lowest such bond that we found in the perfect crystal, calculated likewise, has its own level (+2/0) 1.30 eV above the valence-band top. To move two of the defect's holes into one far away would cost 0.54 eV at +3."]}, "run_times": ["HSE06 single point, with a search for lower states, in our DFT code, 2 runs (72 atoms): 137 to 349 s each on 8 vCPUs (AMD EPYC).", "HSE06 relaxation, with a search for lower states, in our DFT code, 4 runs (72 atoms): 170 to 1,439 s each on 8 vCPUs (AMD EPYC).", "HSE06 band edges of the host in our DFT code (6 atoms): 8 s on 16 vCPUs (AMD EPYC).", "HSE06 relaxation of the host's own cell in our DFT code (6 atoms): 70 s on 8 vCPUs (Intel Xeon).", "HSE06 band edges of the host in our DFT code (6 atoms): 18 s on 8 vCPUs (AMD EPYC).", "DD-RSH-CAM single point, with a search for lower states, in our DFT code, 2 runs (72 atoms): 396 to 1,946 s each on 8 vCPUs (AMD EPYC).", "DD-RSH-CAM relaxation, with a search for lower states, in our DFT code, 4 runs (72 atoms): 197 to 3,018 s each on 8 vCPUs (AMD EPYC).", "DD-RSH-CAM band edges of the host in our DFT code (6 atoms): 13 s on 16 vCPUs (AMD EPYC).", "DD-RSH-CAM relaxation of the host's own cell in our DFT code (6 atoms): 35 s on 8 vCPUs (AMD EPYC).", "DD-RSH-CAM band edges of the host in our DFT code (6 atoms): 32 s on 8 vCPUs (AMD EPYC).", "HSE06 relaxation, with a search for lower states, in our DFT code, 2 runs (72 atoms): 18 to 23 s each on one H100.", "DD-RSH-CAM relaxation, with a search for lower states, in our DFT code, 2 runs (72 atoms): 28 to 36 s each on one H100.", "HSE06 single point of a reference in our DFT code, 2 runs (1 to 2 atoms): 21 to 37 s each on 8 vCPUs (AMD EPYC).", "r²SCAN single point, with a search for lower states, in our DFT code, 5 runs (72 atoms): 30 to 347 s each on 8 vCPUs (AMD EPYC, AMD EPYC 9755, Intel Xeon).", "r²SCAN single point of a reference in our DFT code, 2 runs (1 to 2 atoms): 3 to 6 s each on 8 vCPUs (AMD EPYC).", "G₀W₀ of the host in our DFT code (6 atoms): 8 s on 16 vCPUs (AMD EPYC).", "G₀W₀ of a doped supercell in our DFT code (72 atoms): 231 s on 16 vCPUs (Intel Xeon)."]}